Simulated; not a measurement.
{"formula": "Ca2CrH6", "space_group": "Fm-3m", "property": "band gap", "method": {"name": "HSE06, without phonons or spin–orbit coupling", "program": "dft", "known_error": "In our tests on 44 magnetic insulators of 3d metals, HSE06 missed the measured gap, mostly an edge of absorption, by 0.7 eV on average, and was usually too wide."}, "notes": ["The least direct gap is taken within one spin.", "HSE06 can open a false gap in a magnetic chalcogenide, pnictide or intermetallic compound of V, Cr, Fe, Co or Ni that is really a metal, or make a real gap far too wide: in one of our tests three times the measured one.", "The remaining notes are on the crystal's structure and ground state.", "r²SCAN can give a metal moments that are too large, or that the real one lacks, and can choose the wrong order.", "r²SCAN puts the magnetic metals Cr, Fe and Co too low in energy beside many of their compounds, so this crystal's energy above the hull may be too high."], "caution": "The crystal's structure or ground state is in some doubt; see the notes after the results.", "structure": {"cell": {"a": 7.189}, "sites": [["Ca", "8c", 0.25, 0.25, 0.25], ["Cr", "4a", 0, 0, 0], ["H", "24e", 0.2383, 0, 0]], "relaxed_in": "r²SCAN", "starting_structure": "a calculated one, made by putting other elements into a structure from the Materials Project or the Crystallography Open Database and relaxing it with the learned potential PET-OMat"}, "values": {"band_gap_eV": 0.64, "gap_type": "indirect, but nearly direct", "valence_top_at": "W", "conduction_bottom_at": "X", "least_direct_gap_eV": 0.65, "least_direct_gap_at": "X"}, "ground_state": {"method": "r²SCAN", "program": "dft", "energy_above_hull_meV_per_atom": 8, "band_gap_eV": 0.0, "magnetic_order": "ferromagnetic"}, "notes_on_the_results": {"notes": ["Both edges belong to the minority spin.", "The structure was relaxed as a metal's, since r²SCAN leaves it no gap.", "The remaining notes are on the crystal's structure and ground state.", "A distortion to a lower symmetry strains the crystal by up to 2.0% and shifts atoms by up to 0.04 Å, which is averaged out in the structure that is given."]}, "run_times": {"this_property": ["HSE06 single point with band energies, 2 runs (9 atoms, 6×6×6 k-mesh, spin-polarised): 26 s (bands at 4 k-points) and 29 s (bands at 7 k-points) on 16 vCPUs (AMD EPYC).", "PBEsol+U single point, 6 runs (9 atoms, 3×3×3 k-mesh, spin-polarised): 3 to 7 s each on 4 vCPUs, summing to 30 s.", "PBEsol+U search for the lowest filling of the orbitals (9 atoms, 3×3×3 k-mesh, spin-polarised, light settings): 3 s on 4 vCPUs (Intel Xeon 6975P-C).", "HSE06 single point with band energies (9 atoms, 6×6×6 k-mesh, bands at 7 k-points, spin-polarised): 74 s on 16 vCPUs (AMD EPYC).", "Together these used 37 vCPU-minutes."]}}